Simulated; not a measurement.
{"formula": "PdSe2", "space_group": "Pbca", "property": "Seebeck coefficient against doping and temperature", "of": {"carriers": "holes"}, "method": {"name": "Boltzmann equation at a constant relaxation time, on r²SCAN's bands with spin–orbit coupling and without rVV10", "program": "The DFT code and BoltzTraP2 26.3.1", "known_error": "In our tests on six undoped semimetals at 300 K, it had the wrong sign in four, and missed the measured coefficients by 9 to 177 μV/K. In our tests on 18 doped crystals with gaps under 1 eV in r²SCAN, it missed 76 measured coefficients by 24 μV/K in the median, and nine in ten by under 100."}, "notes": ["BoltzTraP2 interpolated the bands from 437 k-points that symmetry leaves distinct, and misses further points near the edges by about 2 meV.", "Each mass is that of one parabolic band with as many holes and the same conductivity or Seebeck coefficient. Those are of the holes alone, and count the undoped crystal's own among them.", "The values without an axis are for grains of all orientations side by side.", "While one sign of carrier conducts, the coefficient depends on how the relaxation time changes with energy, and not on its length. The second set of values has scattering in proportion to the density of states, which in doped crystals missed measurements by more, nearly always falling short, and sometimes had the wrong sign. Among undoped semimetals it had the measured sign in CoSi, NbP, NbAs and TaAs, but on r²SCAN's bands not in Fe₂VAl.", "Doping only moves the Fermi level in the static crystal's bands, which is crude at 10²¹ per cm³. Phonon drag and polarons are left out, and whether the crystal can be so doped or so heated isn't calculated.", "The remaining notes are on the crystal's structure and ground state.", "A real form can lie above another if it is made at high pressure or temperature. DFT can also misrank two forms, as r²SCAN puts rutile above anatase, and hcp Co above bcc."], "caution": "Some of these results are doubtful; see the notes after them.", "values": {"net_doping_per_cm3": [1e+18, 1e+19, 1e+20, 1e+21], "seebeck_coefficient_microvolt_per_K": {"300 K": [-39, -14, 98, 24], "600 K": [-36, -27, 59, 47], "900 K": [-25, -20, 28, 67]}, "seebeck_coefficient_with_scattering_by_density_of_states_microvolt_per_K": {"300 K": [-29, -14, 70, 15], "600 K": [-2, 4, 53, 29], "900 K": [28, 30, 52, 40]}, "seebeck_coefficient_by_axis_microvolt_per_K": {"a": {"300 K": [-164, -157, 56, 33], "600 K": [-146, -142, -57, 60], "900 K": [-124, -120, -76, 77]}, "b": {"300 K": [-152, -142, 55, 30], "600 K": [-154, -149, -65, 57], "900 K": [-143, -140, -98, 75]}, "c": {"300 K": [110, 123, 111, 21], "600 K": [110, 115, 132, 42], "900 K": [106, 109, 123, 63]}}, "conductivity_over_relaxation_time_1e18_per_ohm_m_s": {"300 K": [2.9, 2.8, 5.0, 41], "600 K": [7.0, 7.0, 7.7, 41], "900 K": [12, 12, 12, 40]}, "conductivity_over_relaxation_time_by_axis_1e18_per_ohm_m_s": {"a": {"300 K": [2.1, 1.9, 1.4, 19], "600 K": [5.1, 4.9, 3.7, 19], "900 K": [8.2, 8.0, 7.0, 19]}, "b": {"300 K": [2.8, 2.4, 2.1, 22], "600 K": [6.8, 6.5, 4.9, 22], "900 K": [11, 11, 9.3, 21]}, "c": {"300 K": [3.9, 4.2, 11, 83], "600 K": [9.2, 9.6, 14, 82], "900 K": [16, 16, 20, 80]}}, "undoped_seebeck_coefficient_microvolt_per_K": {"300 K": -42, "600 K": -37, "900 K": -26}, "undoped_seebeck_coefficient_with_scattering_by_density_of_states_microvolt_per_K": {"300 K": -31, "600 K": -2, "900 K": 27}, "undoped_seebeck_coefficient_by_axis_microvolt_per_K": {"a": {"300 K": -164, "600 K": -146, "900 K": -124}, "b": {"300 K": -153, "600 K": -154, "900 K": -143}, "c": {"300 K": 108, "600 K": 109, "900 K": 106}}, "undoped_conductivity_over_relaxation_time_1e18_per_ohm_m_s": {"300 K": 2.9, "600 K": 7.0, "900 K": 12}, "undoped_conductivity_over_relaxation_time_by_axis_1e18_per_ohm_m_s": {"a": {"300 K": 2.1, "600 K": 5.1, "900 K": 8.2}, "b": {"300 K": 2.8, "600 K": 6.8, "900 K": 11}, "c": {"300 K": 3.8, "600 K": 9.2, "900 K": 16}}, "undoped_carriers_of_each_sign_per_cm3": {"300 K": 2.4e+19, "600 K": 6.6e+19, "900 K": 1.3e+20}, "fermi_level_below_the_valence_band_top_eV": {"300 K": [0.0, 0.01, 0.06, 0.37], "600 K": [0.01, 0.01, 0.06, 0.37], "900 K": [0.02, 0.02, 0.06, 0.36]}, "conductivity_mass_in_electron_masses": {"300 K": [0.6, 0.6, 0.61, 0.68], "600 K": [0.62, 0.62, 0.62, 0.69], "900 K": [0.64, 0.64, 0.64, 0.71]}, "seebeck_mass_in_electron_masses": {"300 K": [1.0, 1.0, 1.0, 0.8], "600 K": [0.96, 0.96, 0.94, 0.79], "900 K": [0.91, 0.9, 0.9, 0.79]}, "highest_power_factor_over_relaxation_time_1e10_W_per_m_K2_s": {"300 K": 5.7, "600 K": 13, "900 K": 20}, "doping_at_that_power_factor_per_cm3": {"300 K": 2e+20, "600 K": 4e+20, "900 K": 7e+20}, "seebeck_coefficient_at_that_power_factor_microvolt_per_K": {"300 K": 84, "600 K": 86, "900 K": 85}, "overlap_of_these_bands_eV": 0.01}, "structure": {"cell": {"a": 5.772, "b": 5.898, "c": 7.707}, "sites": [["Pd", "4a", 0, 0, 0], ["Se", "8c", 0.1116, 0.1186, 0.4063]], "relaxed_in": "r²SCAN+rVV10", "starting_structure": "a measured one from the Crystallography Open Database"}, "ground_state": {"method": "r²SCAN+rVV10", "program": "dft", "energy_above_hull_meV_per_atom": 9, "magnetic_order": "none"}, "notes_on_the_results": {"notes": ["The undoped crystal's own electrons and holes change the coefficient by 10 μV/K or more up to 10²⁰ per cm³ at 300 K, up to 10²⁰ at 600 K and up to 10²⁰ at 900 K, and the second set's often at heavier doping and lower temperature too. Those values, of which some even have their sign reversed, hang on the overlap, and on giving electrons and holes the same relaxation time. r²SCAN can close a real gap. HSE06 gives these bands a gap of 0.57 eV.", "The bands have an overlap of 0.01 eV, against a gap or overlap of under 0.05 eV without spin–orbit coupling. A narrow gap or an overlap can change much with the method, and these results with it.", "Within 0.3 eV of their top, the valence bands have maxima at Γ (one valley).", "If the real crystal has a gap, even HSE06 may leave it too narrow or closed, since the structure was relaxed without one, which can move the bonds that set it.", "The undoped values hang on the overlap, and the coefficient above all on the assumption that electrons and holes have the same relaxation time. At 900 K the two sets disagree even in its sign, so the bands alone don't settle it.", "The highest power factor is sought among the dopings of 10¹⁷ to 10²¹ per cm³ that give the coefficient the carriers' own sign, and leave the Fermi level within 0.5 eV of the overlap. At 300, 600 and 900 K its coefficient is under 100 μV/K in size, so the carriers' own conduction of heat would leave a poor thermoelectric.", "The remaining notes are on the crystal's structure and ground state.", "The crystal lies 9 meV per atom above another structure of this formula, one built by analogy with a form of PtSe₂, in space group P-3m1.", "The ground state's bands, in r²SCAN+rVV10, touch or overlap only slightly, and that functional can close a real gap."]}, "run_times": {"this_property": ["r²SCAN single point, 2 runs (12 atoms): 6 s (36 k-points) and 16 s (150 k-points) on 4 vCPUs (Intel Xeon).", "r²SCAN single point (12 atoms, 350 k-points): 7 s on 16 vCPUs (AMD EPYC).", "r²SCAN single point with band energies, 2 runs (12 atoms, 200 k-points): 15 s (bands at 149 k-points) and 47 s (bands at 513 k-points) on 16 vCPUs.", "r²SCAN single point with band energies (12 atoms, 200 k-points, bands at 20 k-points): 27 s on 4 vCPUs (Intel Xeon).", "r²SCAN+SOC single point with band energies, 5 runs (12 atoms, 200 k-points): from 80 s (bands at 36 k-points) to 5.5 min (bands at 116 k-points) on 16 vCPUs, summing to 18 min.", "BoltzTraP2, band interpolation and Boltzmann transport (12 atoms, 9 bands, 437 irreducible k-points): 10 s on 4 vCPUs (Intel Xeon).", "BoltzTraP2, band interpolation and search for valleys (12 atoms, 9 bands, 437 irreducible k-points): 8 s on 4 vCPUs (Intel Xeon).", "Together these used 5.2 vCPU-hours."]}}